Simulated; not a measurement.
{"molecule": "CdF", "what": "The cross section and rate for the ionisation of cadmium monofluoride by electrons, with its polarisability, in the gas", "formula": "CdF", "about": "Each species is calculated as one molecule in vacuum, in its lowest form found. Molecules are chosen to fill series, and some have never been made.", "series": ["The ions of MF, in the gas", "The ions of CdX, in the gas"], "method": {"structure": "The lowest form found of the neutral, a doublet, from starts that the learned potential OrbMol-v2 proposed. It was relaxed in ωB97X-D3(BJ), in PySCF.", "cross_section": "The binary-encounter-Bethe (BEB) model of Kim and Rudd (Phys. Rev. A 50, 3954), a formula with no fitted constant, on the binding and kinetic energies of Hartree–Fock orbitals from PySCF 2.15.1. Those are in def2-TZVP. The level with the largest share (98%) of the orbital that ωB97X-D3(BJ)'s ion lacks is moved to ωB97M-V's vertical ionisation energy, as is any that lies above that, and the others keep Hartree–Fock's energies, which are often too deep. The rates depend strongly on those levels, so they're rougher than the peak. It's the total over all the ions that a collision gives, but leaves out excitation followed by autoionisation. Orbitals of like energies are listed together. Atoms beyond Ne have that basis uncontracted, and SBKJC core potentials, after Huo and Kim (Chem. Phys. Lett. 319, 576). Ionisation from those cores is left out.", "on_G₀W₀'s_levels": "The same sum, on ωB97X-D3(BJ)'s orbitals in that basis, with their binding energies from PySCF's G₀W₀ (density-fitted, by analytic continuation), and with no level moved. Each estimates a band of the photoelectron spectrum, without spin–orbit coupling, though beyond about 20 eV a real band often breaks up into satellites. Levels that DFT puts deeper than 40 eV only keep DFT's energies, and are marked so. A level's make-up is Löwdin's, in the free atoms' orbitals. Each spin has levels of its own, which only roughly stand for the ion's multiplets.", "dipole_and_polarisability": "ωB97M-V without its VV10 term, in PySCF, with all electrons in x2c-TZVPPall and diffuse functions. The polarisability is the electronic part alone, from the dipole in small static fields."}, "checks_against_measurements": ["On 13 measured peak cross sections of main-group molecules (etchants, CO2 and halides of Si, Ga, Ge and Sn), BEB on Hartree–Fock's levels is off by a mean of 1.54 Å² (20.6%), and it misses the limits that were set beforehand (20% in values, 50% in their differences, and 85% of those with the right sign). Its mean signed error is -9.8%, and its largest is 3.71 Å². Its differences between related molecules are 38% off, and 10 of the 11 that are clearly not zero have the right sign. On those 13, BEB on G₀W₀'s levels is off by 22.7%, and misses the limits too. On 7 more (alcohols, oxides of nitrogen and C2H2), which are too few to judge, the two are off by 12.5% and 20.6%, or 16.1% and 19.5% with a rough value for SiMe4.", "The rates, and the cross sections away from the peak, aren't checked.", "On 240 measured photoelectron bands up to 20 eV, of 50 small closed-shell molecules with no metal (matched in order), G₀W₀ is off by a mean of 0.24 eV (1.6%) and at most 1.0 eV, which passes the limit of 3% that was set beforehand. On 58 measured first bands of closed shells, many with heavy atoms, G₀W₀ is off by a mean of 0.15 eV (1.3%) and at most 0.5 eV, which passes the limit of 3% that was set beforehand. Radicals' aren't checked.", "On 16 measured polarisabilities (of hydrides, halides, three metallocenes and OsO4), ωB97M-V is off by a mean of 0.31 Å³ (3.6%), which passes the limit of 6% that was set beforehand, as do its trends. It had no case like this one, so this counts as unchecked."], "vertical_ionisation_energy_eV": {"ωB97M-V": 8.98, "PBE0-D3(BJ)": 9.15, "r²SCAN-D4": 9.23, "B2GP-PLYP-D3(BJ)": 9.15, "CCSD(T)": 9.12}, "Hartree–Fock_orbitals_[binding_eV,kinetic_eV,electrons]": [[8.7, 17.3, 1, "moved to the ionisation energy"], [13.7, 77.5, 1], [14.0, 82.5, 4], [14.6, 80.0, 1], [21.2, 106.9, 10], [38.7, 104.8, 2], [86.0, 82.2, 6], [130.3, 55.0, 2], [711.8, 1013.5, 2]], "BEB_cross_section_Å²": {"10 eV": 0.123, "12 eV": 0.362, "15 eV": 0.749, "20 eV": 1.56, "30 eV": 3.01, "50 eV": 4.47, "70 eV": 4.99, "100 eV": 5.16, "200 eV": 4.61, "500 eV": 3.04, "1000 eV": 1.94}, "its_peak": {"eV": 100, "Å²": 5.16}, "BEB_rate_coefficient_for_Maxwellian_electrons_m³_per_s": {"kT = 2 eV": {"value": 1.7e-16, "with_the_methods'_highest_and_lowest_ionisation_energies": [1.5e-16, 1.7e-16]}, "kT = 3 eV": {"value": 1.1e-15, "with_the_methods'_highest_and_lowest_ionisation_energies": [1e-15, 1.1e-15]}, "kT = 5 eV": {"value": 6.3e-15, "with_the_methods'_highest_and_lowest_ionisation_energies": [6e-15, 6.3e-15]}, "kT = 10 eV": {"value": 3.2e-14, "with_the_methods'_highest_and_lowest_ionisation_energies": [3.1e-14, 3.2e-14]}}, "on_G₀W₀'s_levels": {"G₀W₀_levels_[binding_eV,kinetic_eV,electrons,make-up]": [[8.9, 25.5, 1, "74% Cd 5s"], [12.2, 73.9, 1, "78% F 2p"], [12.2, 83.7, 4, "97% F 2p"], [13.0, 75.9, 1, "76% F 2p"], [18.8, 105.3, 8, "97% Cd 4d"], [19.0, 106.3, 2, "100% Cd 4d"], [33.0, 106.0, 2, "96% F 2s"], [74.9, 82.6, 6, "100% Cd 4p", "DFT's"], [115.2, 55.8, 2, "100% Cd 4s", "DFT's"], [670.7, 1012.9, 2, "100% F 1s", "DFT's"]], "BEB_cross_section_Å²": {"10 eV": 0.106, "12 eV": 0.306, "15 eV": 0.918, "20 eV": 1.9, "30 eV": 3.66, "50 eV": 5.32, "70 eV": 5.89, "100 eV": 6.07, "200 eV": 5.38, "500 eV": 3.51, "1000 eV": 2.23}, "its_peak": {"eV": 98, "Å²": 6.07}, "BEB_rate_coefficient_for_Maxwellian_electrons_m³_per_s": {"kT = 2 eV": 1.8e-16, "kT = 3 eV": 1.3e-15, "kT = 5 eV": 7.5e-15, "kT = 10 eV": 3.8e-14}, "agreement": "Its first level, at 8.94 eV, is within 1% of ωB97M-V's vertical ionisation energy. Its peak is 18% above that on Hartree–Fock's levels, and its rate at kT = 3 eV is 12% above theirs."}, "in_ωB97M-V": {"dipole_moment_D": 3.75, "mean_polarisability_Å³": 6.13}, "atoms_in_ωB97X-D3(BJ)_Å": "Cd 0.000 0.000 0.000; F -1.628 0.345 1.109", "run_times": ["ωB97X-D3(BJ) relaxations of a neutral species, with its vibrations, and its single points in four functionals and with spin–orbit coupling, and its ions at that structure, its Hartree–Fock orbitals and its dipole in small fields, in PySCF (2 atoms): 94 s on 4 vCPUs (AMD EPYC).", "ωB97X-D3(BJ) single points of a neutral and its cation, with the neutral's Hartree–Fock orbitals and G0W0 levels, in PySCF (2 atoms): 16 s on 4 vCPUs (AMD EPYC)."]}